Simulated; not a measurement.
{"formula": "Ba4Ga6O12S", "space_group": "I-43m", "property": "phonon spectrum", "method": {"name": "harmonic phonons by finite displacements in r²SCAN", "program": "The DFT code for the forces and phonopy 4.13 for the interpolation, with our own scripts for the force constants and sums", "known_error": "In our tests of r²SCAN on insulators without moments, the highest optical frequency at Γ, without any longitudinal shift, was typically 1.3% from the measured one (91 crystals) and the entropy at 298 K 1.2% (62), with nine in ten within about 6 and 4%, but one soft polar mode was 30% too low."}, "notes": ["The force constants are from frozen waves at 3 distinct wavevectors, on a superlattice that is at least 16 Å across.", "The LO–TO splitting is from Born charges and ε∞ found by perturbation theory with r²SCAN.", "The sums over the modes are given whether or not the crystal survives to each temperature, and leave out anharmonicity and thermal expansion.", "An instability between the calculated wavevectors could be missed, as could a weak one to a uniform strain.", "The Debye temperature is that of a Debye spectrum with the same mean frequency, and can lie far from the usual one, which rests on the sound waves.", "The dispersion's lines are in the reciprocal axes of the conventional cell, and run from Γ up to the wave that doubles the primitive cell. A point with * is interpolated, which is least sure for the lowest branches, and can make a real mode imaginary. At ζ = 0 the longitudinal modes have their shift for that direction.", "The remaining notes are on the crystal's structure and ground state.", "The gap in r²SCAN is typically 20 to 30% too narrow, by our tests."], "structure": {"cell": {"a": 9.729}, "sites": [["Ba", "8c", 0.1849, 0.1849, 0.1849], ["Ga", "12d", 0.25, 0.5, 0], ["O", "24g", 0.1577, 0.1577, 0.4543], ["S", "2a", 0, 0, 0]], "relaxed_in": "r²SCAN", "starting_structure": "a calculated one from the Open Quantum Materials Database"}, "values": {"has_imaginary_modes": false, "highest_frequency_cm-1": 832, "optical_frequencies_at_gamma_cm-1": [50, 50, 50, 59, 59, 59, 84, 86, 86, 86, 88, 88, 106, 125, 125, 125, 129, 129, 129, 167, 167, 167, 171, 171, 171, 171, 223, 223, 228, 228, 228, 253, 253, 253, 258, 258, 258, 286, 286, 299, 299, 299, 382, 382, 382, 389, 408, 408, 431, 431, 431, 473, 473, 473, 671, 718, 718, 718, 752, 752, 752, 825, 825, 826, 826, 826], "frequencies_at_zone_boundary_cm-1": {"N": [35, 40, 50, 55, 57, 63, 68, 74, 75, 79, 80, 87, 92, 98, 99, 102, 108, 113, 125, 144, 146, 154, 155, 160, 169, 170, 176, 183, 193, 194, 198, 220, 224, 229, 243, 254, 256, 259, 276, 278, 285, 286, 288, 299, 308, 385, 387, 392, 398, 407, 416, 427, 438, 449, 449, 474, 494, 693, 701, 717, 751, 752, 753, 785, 811, 820, 829, 830, 832], "H": [50, 50, 50, 64, 64, 64, 76, 76, 76, 86, 86, 97, 97, 97, 109, 109, 109, 116, 147, 147, 147, 155, 155, 155, 169, 169, 180, 180, 180, 213, 213, 213, 221, 221, 221, 226, 226, 275, 281, 281, 281, 286, 286, 286, 333, 383, 383, 420, 420, 420, 421, 421, 421, 447, 464, 464, 464, 716, 716, 716, 752, 752, 752, 779, 779, 832, 832, 832, 832]}, "dispersion_cm-1": {"(ζ, 0, 0)": {"ζ = 0": [0, 0, 0, 50, 50, 50, 59, 59, 75, 84, 86, 86, 86, 88, 88, 106, 125, 125, 125, 129, 129, 131, 167, 167, 167, 171, 171, 171, 183, 223, 223, 228, 228, 232, 253, 253, 253, 257, 257, 279, 286, 286, 299, 299, 313, 382, 382, 382, 389, 408, 408, 431, 431, 459, 473, 473, 487, 671, 718, 718, 752, 752, 752, 773, 825, 825, 826, 826, 826], "ζ = 1/2*": [42, 42, 54, 58, 58, 65, 68, 73, 73, 79, 79, 84, 85, 89, 97, 110, 116, 116, 127, 139, 139, 145, 160, 160, 169, 170, 176, 176, 187, 209, 223, 223, 226, 227, 232, 232, 263, 270, 273, 274, 274, 286, 292, 292, 323, 382, 386, 398, 398, 411, 415, 427, 427, 454, 471, 471, 478, 688, 717, 717, 752, 752, 752, 775, 806, 829, 829, 829, 831], "ζ = 1": [50, 50, 50, 64, 64, 64, 76, 76, 76, 86, 86, 97, 97, 97, 109, 109, 109, 116, 147, 147, 147, 155, 155, 155, 169, 169, 180, 180, 180, 213, 213, 213, 221, 221, 221, 226, 226, 275, 281, 281, 281, 286, 286, 286, 333, 383, 383, 420, 420, 420, 421, 421, 421, 447, 464, 464, 464, 716, 716, 716, 752, 752, 752, 779, 779, 832, 832, 832, 832]}, "(ζ, ζ, 0)": {"ζ = 0": [0, 0, 0, 50, 50, 50, 59, 59, 75, 84, 86, 86, 86, 88, 88, 106, 125, 125, 125, 129, 129, 131, 167, 167, 167, 171, 171, 171, 183, 223, 223, 228, 228, 232, 253, 253, 253, 257, 257, 279, 286, 286, 299, 299, 313, 382, 382, 382, 389, 408, 408, 431, 431, 459, 473, 473, 487, 671, 718, 718, 752, 752, 752, 773, 825, 825, 826, 826, 826], "ζ = 1/4*": [25, 30, 50, 52, 56, 62, 63, 67, 68, 77, 82, 82, 85, 89, 99, 103, 116, 117, 128, 137, 137, 142, 161, 163, 171, 172, 172, 174, 186, 212, 217, 222, 226, 236, 238, 251, 254, 267, 268, 276, 281, 288, 296, 299, 310, 384, 387, 388, 390, 408, 412, 429, 431, 454, 465, 473, 491, 679, 713, 718, 752, 752, 752, 778, 817, 822, 828, 829, 830], "ζ = 1/2": [35, 40, 50, 55, 57, 63, 68, 74, 75, 79, 80, 87, 92, 98, 99, 102, 108, 113, 125, 144, 146, 154, 155, 160, 169, 170, 176, 183, 193, 194, 198, 220, 224, 229, 243, 254, 256, 259, 276, 278, 285, 286, 288, 299, 308, 385, 387, 392, 398, 407, 416, 427, 438, 449, 449, 474, 494, 693, 701, 717, 751, 752, 753, 785, 811, 820, 829, 830, 832]}, "(ζ, ζ, ζ)": {"ζ = 0": [0, 0, 0, 50, 50, 50, 59, 59, 75, 84, 86, 86, 86, 88, 88, 106, 125, 125, 125, 129, 129, 131, 167, 167, 167, 171, 171, 171, 183, 223, 223, 228, 228, 232, 253, 253, 253, 257, 257, 279, 286, 286, 299, 299, 313, 382, 382, 382, 389, 408, 408, 431, 431, 459, 473, 473, 487, 671, 718, 718, 752, 752, 752, 773, 825, 825, 826, 826, 826], "ζ = 1/2*": [45, 45, 57, 57, 57, 62, 62, 62, 88, 88, 89, 89, 89, 91, 94, 94, 94, 115, 140, 140, 140, 152, 152, 171, 173, 173, 173, 195, 195, 195, 195, 195, 195, 255, 255, 255, 265, 265, 265, 285, 285, 285, 293, 293, 293, 388, 388, 388, 408, 408, 408, 436, 436, 449, 449, 449, 510, 701, 701, 701, 750, 754, 754, 807, 807, 807, 830, 830, 830], "ζ = 1": [50, 50, 50, 64, 64, 64, 76, 76, 76, 86, 86, 97, 97, 97, 109, 109, 109, 116, 147, 147, 147, 155, 155, 155, 169, 169, 180, 180, 180, 213, 213, 213, 221, 221, 221, 226, 226, 275, 281, 281, 281, 286, 286, 286, 333, 383, 383, 420, 420, 420, 421, 421, 421, 447, 464, 464, 464, 716, 716, 716, 752, 752, 752, 779, 779, 832, 832, 832, 832]}}, "density_of_states": {"bin_width_cm-1": 50, "percent_of_modes": [3, 18, 9, 12, 9, 12, 1, 5, 7, 5, 0, 0, 0, 1, 3, 6, 7]}, "mean_frequency_cm-1": 314, "mean_frequency_by_element_cm-1": {"Ba": 92, "Ga": 258, "O": 428, "S": 166}, "debye_temperature_of_the_mean_frequency_K": 602, "widest_gap_cm-1": 161, "branch_groups": [{"branches": 45, "range_cm-1": [0, 333], "kinetic_energy_percent": {"O": 36, "Ga": 31, "Ba": 27}}, {"branches": 8, "range_cm-1": [382, 438], "kinetic_energy_percent": {"O": 75, "Ga": 25}}, {"branches": 4, "range_cm-1": [447, 510], "kinetic_energy_percent": {"O": 70, "Ga": 29}}, {"branches": 3, "range_cm-1": [671, 718], "kinetic_energy_percent": {"O": 91}}, {"branches": 3, "range_cm-1": [750, 754], "kinetic_energy_percent": {"O": 89, "Ga": 11}}, {"branches": 6, "range_cm-1": [773, 832], "kinetic_energy_percent": {"O": 94}}], "zero_point_energy_meV_per_atom": 58.3, "vibrational_free_energy_meV_per_atom": {"50 K": 58, "100 K": 55, "200 K": 40, "298 K": 18, "600 K": -89, "1000 K": -287}, "vibrational_entropy_J_per_K_mol_atoms": {"50 K": 3.2, "100 K": 8.8, "200 K": 18.5, "298 K": 25.9, "600 K": 41.1, "1000 K": 53.3}, "isochoric_heat_capacity_J_per_K_mol_atoms": {"50 K": 5.5, "100 K": 10.9, "200 K": 16.9, "298 K": 19.9, "600 K": 23.3, "1000 K": 24.3}, "isochoric_specific_heat_at_298_K_J_per_g_K": 0.384, "mean_on_site_force_constant_N_per_m": {"Ba": 91, "Ga": 390, "O": 234, "S": 57}, "rms_displacement_along_one_axis_at_298_K_Å": {"Ba": 0.108, "Ga": 0.084, "O": 0.125, "S": 0.128}, "rms_displacement_along_one_axis_at_0_K_Å": {"Ba": 0.041, "Ga": 0.039, "O": 0.065, "S": 0.061}}, "ground_state": {"method": "r²SCAN", "program": "dft", "energy_above_hull_meV_per_atom": 40, "magnetic_order": "none"}, "notes_on_the_results": {"notes": ["The optical frequencies at Γ are without the shift of the longitudinal modes, which takes none above the highest.", "The zone's boundary is listed only where a wave doubles the cell. The softest mode there has 61% of its kinetic energy on Ba, 15% on O and 15% on Ga. S moves furthest."]}, "run_times": {"this_property": ["r²SCAN single point (23 atoms, 32 k-points): 22 s on 4 vCPUs (AMD EPYC).", "r²SCAN single point, 32 runs: from 10 s (23 atoms, 32 k-points) to 24 s (46 atoms, 16 k-points) on 16 vCPUs (AMD EPYC), summing to 8.8 min.", "r²SCAN DFPT permittivity and Born charges with their ground state (23 atoms, 32 k-points, further k-points of its own for the field's response): 19 s on 16 vCPUs (AMD EPYC).", "phonopy, phonon spectrum and thermal properties from given force constants (23 atoms): 3 s on 4 vCPUs (AMD EPYC).", "phonopy, phonon density of states from given force constants (23 atoms): 2 s on 4 vCPUs (AMD EPYC).", "phonopy, phonon dispersion from given force constants (23 atoms): 2 s on 4 vCPUs (AMD EPYC).", "Together these used 2.5 vCPU-hours."]}}